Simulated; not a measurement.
{"formula": "TaVO5", "space_group": "P2_1/c", "property": "point defect", "of": {"defect": "Si on V's site", "site": ["V", "4e", 0.1544, 0.7406, 0.562]}, "method": {"name": "HSE06 supercell at one k-point, with the atoms held where r²SCAN left them after a search in PBEsol, and corrected for its size", "program": "VASP 6.6.1, with our DFT code for the band gap and the permittivities, and pydefect 0.10.1 for the correction", "known_error": "Only two deep acceptors' levels were checked, which were 0.06 and 0.13 eV deeper than measured; it binds localised holes less deeply than our study in r²SCAN, by up to 2 eV in the widest gaps."}, "notes": ["Charges from +1 to −1 were calculated, in a supercell of 112 atoms whose images lie 11.1 Å apart. There, at one mean-value k-point, away from Γ, VASP relaxed eleven defect structures with PBEsol, and then, with r²SCAN, the best at each charge that the defect held. A relaxation stops, often at its first step in the second functional, once it is predicted to gain under 4 meV more in the first or 8 meV in the second, and that gain is counted. One that runs out of steps may have up to 50 meV left. The size correction (after Kumagai and Oba) uses a static permittivity of 25 to 44 by axis. Of two sites it is on the one that is lowest at a charge of −1, by 0.00 eV in PBEsol. Its other charges were started only there, and on another site its levels may differ.", "VASP then ran HSE06 on three of the defect's structures and on the perfect cell, with the atoms held. Those are the states that were stable in r²SCAN or might become so, and the hybrid hasn't tested any other charge. The valence-band top is the perfect cell's highest level, moved by r²SCAN's step from its k-point to the true top, and the gap of 3.6 eV is HSE06's by our DFT code. These values leave out spin–orbit coupling, which hardly changes the ground state's gap.", "This Si has no valence electron left to give once the defect's charge is −1, so at +1 the further holes are on the host's atoms. Only the nearest neighbours are listed, so longer bonds may be left out.", "In such a compound of Ta and V, HSE06's gap may be too wide as well as too narrow, and the levels' depths err with it.", "The remaining notes are on the crystal's structure and ground state.", "In our tests on thirteen oxides of pentavalent V, the gap in r²SCAN was from 13% narrower than the measured one to 30% wider, and more often wider."], "caution": "Some of these results are doubtful; see the notes after them.", "values": {"host_band_gap_eV": 3.6, "stable_charges": null, "transition_levels": [{"charges": "+1/0", "above_valence_band_eV": null, "below_conduction_band_eV": null}, {"charges": "0/-1", "above_valence_band_eV": null, "below_conduction_band_eV": null}]}, "structure": {"cell": {"a": 13.778, "b": 5.53, "c": 13.901, "beta": 120.34}, "sites": [["Ta", "4e", 0.0587, 0.2472, 0.3578], ["Ta", "4e", 0.4413, 0.7486, 0.7991], ["V", "4e", 0.1544, 0.7406, 0.562], ["V", "4e", 0.3457, 0.2424, 0.9076], ["O", "4e", 0.0054, 0.5197, 0.2604], ["O", "4e", 0.0768, 0.7452, 0.1268], ["O", "4e", 0.1194, 0.5251, 0.9724], ["O", "4e", 0.128, 0.0237, 0.9925], ["O", "4e", 0.2045, 0.248, 0.3654], ["O", "4e", 0.2953, 0.7425, 0.1611], ["O", "4e", 0.3749, 0.522, 0.3669], ["O", "4e", 0.378, 0.0234, 0.3509], ["O", "4e", 0.423, 0.2371, 0.5499], ["O", "4e", 0.4971, 0.0192, 0.757]], "relaxed_in": "r²SCAN", "starting_structure": "a calculated one from the Materials Project"}, "ground_state": {"method": "r²SCAN", "program": "our DFT code", "energy_above_hull_meV_per_atom": 0, "magnetic_order": "none"}, "notes_on_the_results": {"notes": ["As the Fermi level rises through the gap, the defect's charge seems to go from +1 to 0, then −1. (+1/0) isn't settled: at a charge of 0, the study in r²SCAN, with self-interaction taken out, traps its hole, and the hybrid binds it less than that study does, and by under 0.6 eV if at all, on a structure from that study. The charge of +1 may not be stable at all, since the state at a charge of 0 may lie lower. (0/−1) isn't settled: at a charge of 0, the study in r²SCAN, with self-interaction taken out, traps its hole, and the hybrid binds it less than that study does, and by under 0.6 eV if at all, on a structure from that study. Whatever that state's energy, the charges +1 and −1 cross 0.40 eV above the valence-band top and 3.21 eV below the conduction-band bottom, so the acceptor level is at least that deep.", "Counting from the valence-band top, the study from r²SCAN's energies, in the same gap, has (0/−1) at 0.94 eV. That study's energy at a charge of 0 isn't plain r²SCAN's, whose self-interaction tends to spread a carrier. The trapped hole's energy is taken from its orbital, as calculated in the same structure without that carrier.", "At a charge of −1, it has 4 O at 1.63 Å, where V had 4 O at 1.69 to 1.72 Å. At a charge of +1, it has 4 O at 1.57 to 1.68 Å, where V had 4 O at 1.69 to 1.72 Å, and lies 0.3 Å off the site, and one O atom has moved 1.0 Å off its site.", "With self-interaction taken out, the study in r²SCAN traps a hole 0.94 eV from the valence-band top, at a charge of 0. Methods can differ by half an eV or more on such a carrier, even on one structure.", "These further numbers aren't settled. A state at a charge of 0 isn't counted, since a carrier is bound less than in r²SCAN with its self-interaction taken out. If it is counted, then by HSE06's own states, at +1, 0 and −1, (+1/0) lies 0.24 eV above the valence-band top, and (0/−1) lies 0.55 eV above the valence-band top.", "No starting structure put a second hole into the first one's distortion, so a state with two may lie lower than any here, which would deepen its level or add one."]}, "run_times": {"this_property": ["Our DFT code, HSE06 single point (56 atoms, 8 k-points): 3.6 min on 32 vCPUs (AMD EPYC).", "Our DFT code, r²SCAN single point with band energies (56 atoms, 30 k-points, bands at 4 k-points): 22 s on 16 vCPUs (AMD EPYC).", "Our DFT code, r²SCAN DFPT Γ-point phonons, permittivity and Born charges with their ground state (56 atoms, 16 k-points, further k-points of its own for the field's response): 8.1 min on 16 vCPUs (AMD EPYC).", "pydefect, finite-size charge corrections, 20 runs: 2 to 4 s each on 4 vCPUs, summing to 52 s.", "Its runs, timed or not, include those on the perfect crystal, and the semilocal search for the defect's structures."]}}